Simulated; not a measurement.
{"title": "Ca dissolved in MoP", "series": ["Ca in conducting borides, oxides and phosphides, on a metal's site", "Guests in MoP, on the Mo site"], "method": "Plane-wave PAW DFT in our DFT code, in a neutral periodic cell of the ideal crystal, of fixed size, at 0 K, with no zero-point energy or spin–orbit coupling. The learned potential PET-OMat-S 1.0 proposed starting structures, and gives none of the values. r²SCAN relaxed them with quicker settings: a 2×2×2 k-mesh, a smearing of 0.2 eV, coarser grids, larger cores for a host's late metals, and plane waves that fade out around 390 eV. r²SCAN's energies are single points at those structures, on a 5×5×5 mesh (interpolated from a coarser one) with that cutoff at 450 eV and a search for lower electronic and magnetic states, and are extrapolated from a smearing of 0.1 eV to none. PBEsol, RPBE and optB86b-vdW gave single points on the coarse mesh, with spin only where r²SCAN has moments and with those structures stretched to each one's own lattice, and take r²SCAN's correction for the mesh.", "definitions": "A solution energy is that of putting one guest atom in the crystal, and is positive where that costs energy. The guest comes from face-centred cubic Ca. A removed host atom goes to a reservoir at either of two limits. Each is where the host meets that pure element (body-centred cubic Mo; black P) or, if that comes first, where the other element's vacancies cost nothing. Each method has its own limits, which are named as in r²SCAN. These are outer bounds, which ignore antisites, the host's other compounds and any that the guest would form. A relaxation volume is by how much the defect would swell the crystal at a fixed shape (which the bulk modulus also assumes), from the cell's pressure. The strain energy is roughly what that swelling would take off the solution energy, and hasn't been taken off. A route's highest saddle includes the making of any vacancy, and so is its activation energy in equilibrium, along its easiest direction. Routes and sites that aren't listed aren't compared, and may be lower.", "known_errors": "These solution energies haven't been checked against measurements. In compounds, activation energies were on average 51% off the measured ones, and 9 of 10 were too high. That misses our mark for the values. In tests, a final mesh 1.6 times as dense moved 9 solution energies by 0.03 eV on average (0.9% of their size, and 0.06 eV at most). Cells of twice the size moved 15 solution energies by 0.05 eV on average (1.4% of their size, and 0.19 eV at most). VASP in our DFT code's place moved 9 solution energies by 0.01 eV on average (0.3% of their size, and 0.03 eV at most).", "doubts": ["Some of these results are doubtful; see the notes after them."], "host": {"name": "MoP", "structure": "WC type", "space_group": "P-6m2 (187)", "r²SCAN lattice constants, Å": [3.236, 3.236, 3.181], "r²SCAN bulk modulus, GPa": 233, "supercell": "128 sites, at least 12.73 Å from their images", "formation energy, eV per atom": {"r²SCAN": -0.71, "PBEsol": -0.76, "RPBE": -0.63, "optB86b-vdW": -0.69}, "r²SCAN mean Bader charges, e": {"Mo": 0.81, "P": -0.81}, "r²SCAN chemical potentials, in eV from the pure elements'": {"Mo-rich": {"Mo": 0.0, "P": -1.41}, "P-rich": {"Mo": -1.41, "P": 0.0}}}, "sites": {"on the Mo site": {"solution energy, eV": {"against pure Mo": {"r²SCAN": 1.53, "PBEsol": 1.68, "RPBE": 1.69, "optB86b-vdW": 1.35}, "Mo-rich": {"r²SCAN": 1.53, "PBEsol": 1.68, "RPBE": 1.69, "optB86b-vdW": 1.35}, "P-rich": {"r²SCAN": 0.12, "PBEsol": 0.15, "RPBE": 0.43, "optB86b-vdW": -0.02}}, "agreement": "r²SCAN, PBEsol, RPBE and optB86b-vdW put its value against pure Mo from 1.35 to 1.69 eV, a spread of 22% of r²SCAN's value.", "in r²SCAN": {"guest's nearest atoms' distances, Å": {"P": [2.6, 2.6, 2.6, 2.6, 2.6, 2.6], "Mo": [3.19, 3.19, 3.27, 3.27, 3.27, 3.27, 3.27, 3.28]}, "guest's Bader charge, e": 1.21, "guest's Bader volume, Å³": 10.6, "guest's moment, μB": 0.0, "relaxation volume, Å³": 11.6, "those distances in the perfect crystal, Å": {"P": [2.45, 2.45, 2.45, 2.45, 2.45, 2.45], "Mo": [3.18, 3.18]}, "guest's distance from the site, Å": 0.0, "largest move of a host atom, Å": 0.15, "strain energy of the fixed cell, eV": 0.05, "atoms around the guest (x y z from it, Å)": "P 1.71 -0.98 -1.70; P -1.70 -0.98 -1.70; P -1.70 -0.98 1.70; P 1.71 -0.98 1.70; P 0.00 1.97 -1.70; P 0.00 1.97 1.70; Mo 0.00 0.00 3.19; Mo 0.00 0.00 -3.19; Mo -1.64 -2.83 0.00; Mo -3.27 0.00 0.00; Mo -1.63 2.84 0.00; Mo 1.63 2.84 0.00; Mo 1.65 -2.83 0.00; Mo 3.28 -0.01 0.00"}}}, "compared": {"Mo-rich": {"each route's highest saddle over the guest on its lowest site, eV": {"by Mo vacancies": {"r²SCAN": 6.02, "PBEsol": 6.27, "RPBE": 5.56, "optB86b-vdW": 5.92}}}, "P-rich": {"each route's highest saddle over the guest on its lowest site, eV": {"by Mo vacancies": {"r²SCAN": 4.61, "PBEsol": 4.75, "RPBE": 4.31, "optB86b-vdW": 4.55}}}}, "notes_on_the_results": {"doubts": ["The route by Mo vacancies has doubts, which its own record lists."]}, "run_times": ["r²SCAN relaxation of the perfect supercell, in our DFT code (128 atoms): 72 s on 16 vCPUs (AMD EPYC).", "r²SCAN single points at the full cutoff, on the fine mesh with a search for lower electronic states, and on the coarse mesh, in our DFT code (128 atoms): 1,116 s on 16 vCPUs (Intel Xeon).", "single points in PBEsol, RPBE, optB86b-vdW, in our DFT code (128 atoms): 131 s on 8 vCPUs (AMD EPYC).", "relaxations of a reference crystal or molecule in each functional, in our DFT code, 8 runs (1 to 8 atoms): 5 to 62 s each on 8 vCPUs (AMD EPYC, Intel Xeon 6975P-C).", "a search for single sites' forms with the learned potential PET-OMat-S 1.0, which only proposes structures (128 atoms): 57 s on 4 vCPUs (AMD EPYC).", "r²SCAN relaxations of one site, in our DFT code (128 atoms): 103 s on 8 vCPUs (AMD EPYC 9755).", "r²SCAN single points at the full cutoff, on the fine mesh with a search for lower electronic states, and on the coarse mesh, in our DFT code (128 atoms): 34 s on one H100.", "single points in PBEsol, RPBE, optB86b-vdW, in our DFT code (128 atoms): 11 s on one H100."]}